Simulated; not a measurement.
{"formula": "GdScH2Br4", "space_group": "P-6m2", "property": "magnetic ordering temperature, exchange couplings and magnons", "method": {"name": "r²SCAN+rVV10 fit to collinear orders' energies, with a classical Monte Carlo", "program": "The DFT code and UppASD 6.0.2", "known_error": "Our tests had too few crystals with such spins to give its error."}, "notes": ["These values belong to the calculated collinear order, which may well not be the real one, and another order would have others.", "The couplings are from the energies of collinear orders, with the relaxed crystal held. 14 runs were made, in cells of up to 32 atoms. The k-meshes have 12 to 36 points.", "The model leaves out anisotropy, which can hold a collinear order against a small gain.", "The Curie–Weiss temperature is much rougher than an ordering temperature, and can have the wrong sign where couplings compete.", "A coupling's neighbours are the number of such pairs that an atom of its first site has, on average.", "With the same couplings, quantum spins S would have mean-field and Curie–Weiss temperatures (S + 1)/S times as large as these classical ones.", "The model leaves out the spins' dipolar energy, which matters where they order at a few kelvin.", "The remaining notes are on the crystal's structure and ground state.", "The gap of a halide in r²SCAN+rVV10 is typically 25 to 35% too narrow, by our tests.", "r²SCAN+rVV10 can choose the wrong magnetic order, or give one to a crystal that really has none."], "caution": "Some of these results are doubtful; see the notes after them.", "values": {"neel_temperature_K": null, "mean_field_temperature_K": null, "curie_weiss_temperature_K": -19, "model_keeps_the_order": false, "magnon_bandwidth_meV": null, "mean_spins_with_what_they_induce_μB": {"Gd": 7.0}, "chief_couplings": [{"pair": "Gd–Gd", "distance_Å": 3.73, "neighbours": 6, "spins": "67% opposed", "J_meV": -0.86}, {"pair": "Gd–Gd", "distance_Å": 6.46, "neighbours": 6, "spins": "33% opposed", "J_meV": 0.03}, {"pair": "Gd–Gd", "distance_Å": 7.46, "neighbours": 6, "spins": "67% opposed", "J_meV": 0.01}]}, "structure": {"cell": {"a": 3.73, "c": 13.911}, "sites": [["Gd", "1a", 0, 0, 0], ["Sc", "1b", 0, 0, 0.5], ["H", "1c", "1/3", "2/3", 0], ["H", "1f", "2/3", "1/3", 0.5], ["Br", "2h", "1/3", "2/3", 0.3707], ["Br", "2i", "2/3", "1/3", 0.1411]], "relaxed_in": "r²SCAN+rVV10", "starting_structure": "a calculated one from the Open Quantum Materials Database"}, "ground_state": {"method": "r²SCAN+rVV10", "program": "dft", "energy_above_hull_meV_per_atom": 23, "magnetic_order": "antiferromagnetic"}, "notes_on_the_results": {"notes": ["They are fitted to E = −Σ J e·e over pairs of unit vectors, so a positive J favours parallel spins. There are 4 couplings, out to 13.9 Å, which take in those of longer bonds. Of the couplings, 1 is too small to tell from none, and taken as none. The fit misses the energies by 0.00 meV per spin, where those energies span 3.3 meV per spin.", "All of one atom's couplings add up to: Gd +1.75 meV. In such a sum each counts as positive where it favours this order. In the model, parallel spins lie 3.3 meV per spin above this order, with the structure held.", "Cooled in UppASD, the model ends in a spiral or canted state, 0.48 meV per spin below this order. That gain is 35.3% of the cooled state's energy. In that state the Gd–Gd pairs at 3.73 Å that are parallel in this order have a mean cosine of −0.50, and the Gd–Gd pairs at 3.73 Å that are opposed in this order have a mean cosine of −0.50.", "In a classical Monte Carlo (UppASD) the cooled state orders at 3.4 K, against 10 K in mean field. Since that state isn't the collinear order that was calculated, neither of its temperatures is given as a value. In one direction its order has next to no stiffness, since its layers or chains are hardly coupled or since couplings cancel, and a lone layer or chain of such spins never quite orders. So the Monte Carlo's figure is only an estimate: the temperature at which the order spreads across the finite sample that was simulated, or across one of its layers. Whether and where the real crystal orders would depend on its anisotropy and on quantum fluctuations, which are left out."]}, "run_times": {"this_property": ["r²SCAN+rVV10 single point, 8 runs (32 atoms, spin-polarised): from 6 s to 24 s (both of those: 18 k-points) on 16 vCPUs, summing to 94 s.", "r²SCAN+rVV10 single point, 6 runs (16 atoms, spin-polarised): from 8 s (36 k-points) to 12 s (24 k-points) on 4 vCPUs (AMD EPYC), summing to 62 s.", "UppASD, classical Heisenberg Monte Carlo temperature scan with the model's ground state (4 spins and 36 couplings per cell, supercells of some thousands of spins): 71 s on 16 vCPUs (AMD EPYC).", "Together these used 48 vCPU-minutes."]}}